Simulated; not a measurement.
{"formula": "CuAuGa2Te4", "space_group": "I-4", "property": "second-order optical susceptibility", "method": {"name": "r²SCAN perturbation theory to third order, for the electrons at low frequency with the ions held, on the structure from r²SCAN+rVV10", "program": "The DFT code, with our own scripts for the figures over directions", "known_error": "The error of these figures isn't known, since our tests against measurement counted no such run."}, "notes": ["The response has local fields but no excitons, and keeps r²SCAN's own gap, which is about 0.4 eV on its k-mesh, though a mesh can miss the band edges.", "Copper's filled 3d levels lie too high in r²SCAN, which often makes the gap far too narrow, so the electrons' response may be several times too large.", "A direction in square brackets is a lattice vector's.", "If spin–orbit coupling, which this response leaves out, makes the real gap narrower than r²SCAN's is without it, the electrons' response is probably larger, and if it closes or inverts the gap these values don't hold.", "The remaining notes are on the crystal's structure and ground state.", "The ground state's two gaps alone don't show whether spin–orbit coupling has inverted the bands.", "r²SCAN+rVV10 puts Cu's and Ag's filled d levels too high, so such a compound's gap is typically 0.6 to 1.1 eV too narrow, and can close.", "With spin–orbit coupling a gap in r²SCAN+rVV10 is usually too narrow, unless the bands are inverted, so it needn't be nearer the real one than the gap without."], "caution": "Some of these results are doubtful; see the notes after them.", "structure": {"cell": {"a": 6.107, "c": 12.09}, "sites": [["Cu", "2a", 0, 0, 0], ["Au", "2c", 0, 0.5, 0.25], ["Ga", "2b", 0, 0, 0.5], ["Ga", "2d", 0, 0.5, 0.75], ["Te", "8g", 0.2388, 0.2494, 0.8797]], "relaxed_in": "r²SCAN+rVV10", "starting_structure": "a calculated one from the Open Quantum Materials Database"}, "values": {"powder_d_pm_per_V": null, "largest_d_with_pump_and_harmonic_polarised_alike_pm_per_V": null}, "ground_state": {"method": "r²SCAN+rVV10", "program": "dft", "energy_above_hull_meV_per_atom": 22, "magnetic_order": "none"}, "notes_on_the_results": {"notes": ["This run failed a check, so its figures are only in these notes, as calculated, and aren't given as values. In r²SCAN+rVV10 the least direct gap is only 0.37 eV, under our limit of 0.7 eV, below which a response of third order depends strongly on the gap, and may not be converged.", "d = χ⁽²⁾/2 in pm/V, with x, y and z along a, b and c: d₁₄ = −413, d₃₁ = −16.9, and symmetry gives the rest.", "Kurtz and Perry's root mean square over orientations, as for a powder, is 349 pm/V. With the pump and its harmonic polarised alike, d reaches 477 pm/V, along [221].", "The electrons' refractive index at low frequency is 3.660 for light polarised across c and 3.665 along it. Miller's ratio, the powder's d over the cube of the mean susceptibility of 12.4, is 0.183 pm/V. The run bounds its own numerical error at 0.02 pm/V in an entry of d."]}, "run_times": {"this_property": ["r²SCAN DFPT Raman tensors and χ⁽²⁾ with their ground state (8 atoms, 4×4×4 k-mesh, 7×7×7 k-mesh for the density and further k-points of its own for the field's response): 25 min on 16 vCPUs (AMD EPYC)."]}}